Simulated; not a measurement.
{"formula": "MoCoIr2", "space_group": "Cmcm", "property": "electric field gradients and quadrupole couplings", "method": {"name": "r²SCAN", "program": "dft", "known_error": "These runs use the DFT code's usual PAW data, as the ground state did."}, "notes": ["The gradients are for atoms at rest. Vzz is the tensor's principal value of largest size. A coupling is the size of eQVzz/h, for the isotope's tabulated quadrupole moment Q (Stone, IAEA, INDC(NDS)-0833, 2021).", "Spin–orbit coupling is left out, which can move the gradients at and beside Ir. In our tests it moved some heavy elements' by next to nothing, and Bi's in Bi₂Se₃ by over half.", "The gradients are those of the magnetic state, whose order, uneven filling of the orbitals or slight distortion can give a site a gradient or an asymmetry that the structure's symmetry forbids. Where it makes a site's atoms differ, the largest is given. An NQR line leaves out the hyperfine field of that order, which would split it.", "The remaining notes are on the crystal's structure and ground state.", "r²SCAN puts the magnetic metals Cr, Fe and Co too low in energy beside many of their compounds, so one that has been made can seem unstable, most of all where that element is among its competing phases.", "r²SCAN can give a metal moments that are too large, or that the real one lacks, and can choose the wrong order."], "caution": "Some of these results are doubtful; see the notes after them.", "values": {"sites": {"Mo": {"Vzz_1e21_V_per_m2": -2.82, "asymmetry": 0.39, "isotope": "95Mo", "quadrupole_coupling_size_MHz": 1.5, "highest_NQR_line_MHz": 0.437}, "Co": {"Vzz_1e21_V_per_m2": -1.77, "asymmetry": 0.5, "isotope": "59Co", "quadrupole_coupling_size_MHz": 18.0, "highest_NQR_line_MHz": 3.75}, "Ir": {"Vzz_1e21_V_per_m2": 4.91, "asymmetry": 0.22, "Vzz_axis": "along b", "isotope": "191Ir", "quadrupole_coupling_size_MHz": 96.9, "highest_NQR_line_MHz": 48.8}}}, "structure": {"cell": {"a": 5.42, "b": 9.347, "c": 4.303}, "sites": [["Mo", "4c", 0, 0.1708, 0.25], ["Co", "4c", 0, 0.6652, 0.25], ["Ir", "8g", 0.2458, 0.4109, 0.25]], "relaxed_in": "r²SCAN", "starting_structure": "a calculated one from the Open Quantum Materials Database"}, "ground_state": {"method": "r²SCAN", "program": "dft", "energy_above_hull_meV_per_atom": 33, "magnetic_order": "antiferromagnetic"}, "notes_on_the_results": {"notes": ["By Löwdin's projections in the DFT code, Ir's d orbitals hold 7.91 electrons, and dxy + dx²−y² − (dxz + dyz)/2 − dz² is −0.03, with z along the axis of Vzz. These counts move charge from anions to cations, so they compare only between sites with like neighbours, and to about 0.03 electron. A positive imbalance makes Vzz more positive, but uneven p orbitals, which aren't counted, often outweigh it.", "The gradient at Ir is less sure than the known error says.", "At Mo and Co, a coarser mesh of k-points may change the gradient by up to a quarter, or by 0.04 × 10²¹ V/m² where it is small."]}, "run_times": {"this_property": ["r²SCAN single point with electric field gradients (16 atoms, 880 k-points, spin-polarised): 73 s on 16 vCPUs (Intel Xeon).", "r²SCAN single point with electric field gradients on a coarser k-mesh as a check (16 atoms, 392 k-points, spin-polarised): 44 s on 16 vCPUs (Intel Xeon).", "r²SCAN single point (16 atoms, 392 k-points, spin-polarised): 42 s on 16 vCPUs (AMD EPYC).", "Together these used 42 vCPU-minutes."]}}